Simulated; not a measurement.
{"formula": "Cr3RhAs4", "space_group": "P2/m", "property": "magnetic ground state among collinear orders", "method": {"name": "r²SCAN", "program": "dft", "known_error": "On metals of V to Ni other than oxides and halides in our tests, it told rightly whether a magnet has a net moment or is an antiferromagnet in 82 of 96, made strong magnets' net moments 14% too large on average, and gave moments to 13 of 22 that have no magnetic order. Its competing phases and elements may have used any of our builds. Put on one zero, their energies agreed within 0.13 meV per atom in nine of ten, but about one magnetic run in fifty ended in another state."}, "notes": ["The moments are spins alone, and a site's is that within a sphere whose radius is about 0.4 of its atom's shortest bond.", "A label such as Cr1 counts that element's sites, in the structure's order.", "The polarisation is averaged over about 0.1 eV.", "Moments that are too large can reverse the polarisation's sign, as they do in iron.", "r²SCAN puts the magnetic metals Cr, Fe and Co too low in energy beside many of their compounds, so one that has been made can seem unstable, most of all where that element is among its competing phases.", "In our tests r²SCAN made most magnetic metals' net moments too large, a few by over half. A weak moment can be several times too large, and even a large one may not be real.", "r²SCAN's large moments on Cr made several metals' volumes over 5% too large in our tests."], "caution": "Some of these results are doubtful; see the notes after them.", "values": {"magnetic_order": "ferrimagnetic", "kind_of_order_is_decided_in_this_method": true, "net_moment_μB_per_formula_unit": 3.51, "magnetisation_T": 0.31, "site_moments_μB": {"Cr1": 2.98, "Cr2": -2.66, "Cr3": 3.04, "Rh": 0.16, "As1": -0.07, "As2": -0.04}, "spin_polarisation_at_fermi_level_percent": 66, "list_of_orders": [{"order": "the ground state's order (spins opposed in all of the Cr1–Cr2 pairs at 2.75 Å and none of the Cr1–Cr3 pairs at 3.73 Å)", "energy_meV_per_magnetic_atom": -45}, {"order": "parallel spins", "energy_meV_per_magnetic_atom": 0}, {"order": "spins opposed in all of the Cr1–Cr2 pairs at 2.75 Å and all of the Cr1–Cr3 pairs at 3.73 Å", "energy_meV_per_magnetic_atom": 11.0}]}, "structure": {"cell": {"a": 5.495, "b": 3.75, "c": 6.453, "beta": 90.07}, "sites": [["Cr", "1a", 0, 0, 0], ["Cr", "1d", 0.5, 0, 0], ["Cr", "1f", 0, 0.5, 0.5], ["Rh", "1h", 0.5, 0.5, 0.5], ["As", "2m", 0.2588, 0, 0.6647], ["As", "2n", 0.2534, 0.5, 0.1657]], "relaxed_in": "r²SCAN", "starting_structure": "a calculated one from the Open Quantum Materials Database"}, "ground_state": {"method": "r²SCAN", "program": "dft", "energy_above_hull_meV_per_atom": 44}, "notes_on_the_results": {"notes": ["By their coarse meshes of k-points, the list's energies can be several meV off.", "The crystal's relaxation began in space group Pm with 8 atoms in the primitive cell, and ended within 0.03 Å of the higher symmetry of space group P2/m.", "Spins are opposed in all of the Cr1–Cr2 pairs at 2.75 Å and in none of the Cr1–Cr3 pairs at 3.73 Å.", "This is the lowest state found from 30 collinear starts. The list's distances and energies, per Cr, are from rougher runs with fewer k-points, on one structure close to the final one. With the two compared states relaxed and with the full k-points, this state lies 11.5 meV per Cr below parallel spins. The list leaves out further states, from +73 up."]}}